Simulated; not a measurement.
{"formula": "SrCr2(P2O7)2", "space_group": "P-1", "property": "a calculation that gave no result", "of": {"calculation": "magnetocrystalline anisotropy", "settings": {"functional": "r2SCAN", "self-consistent": false}}, "method": {"name": "magnetocrystalline anisotropy, for the crystal as relaxed in r²SCAN+U (U = 1 eV on Cr)", "program": "dft"}, "notes": ["The remaining notes are on the crystal's structure and ground state.", "In our tests on oxides, the gap in r²SCAN with a U missed measured ones by 0.5 eV on average, and was about as often too wide as too narrow.", "r²SCAN+U can choose the wrong magnetic order, or give one to a crystal that really has none."], "caution": "The crystal's structure or ground state is in some doubt; see the notes after the results.", "structure": {"cell": {"a": 4.777, "b": 7.084, "c": 7.736, "alpha": 90.43, "beta": 92.16, "gamma": 106.69}, "sites": [["Sr", "1a", 0, 0, 0], ["Cr", "1b", 0, 0, 0.5], ["Cr", "1e", 0.5, 0.5, 0], ["P", "2i", 0.0378, 0.6229, 0.7557], ["P", "2i", 0.3813, 0.7644, 0.304], ["O", "2i", 0.0967, 0.8152, 0.6619], ["O", "2i", 0.1139, 0.3539, 0.0768], ["O", "2i", 0.1775, 0.8968, 0.2985], ["O", "2i", 0.1887, 0.5477, 0.3549], ["O", "2i", 0.316, 0.5672, 0.7897], ["O", "2i", 0.3795, 0.1856, 0.5587], ["O", "2i", 0.4859, 0.7541, 0.1182]], "relaxed_in": "r²SCAN+U (U = 1 eV on Cr)", "starting_structure": "a guess, made by putting other elements into another crystal's structure, and relaxing or resizing it with learned potentials"}, "ground_state": {"method": "r²SCAN+U", "program": "dft", "energy_above_hull_meV_per_atom": 0, "magnetic_order": "ferromagnetic", "kind_of_order_is_decided_in_this_method": false}, "notes_on_the_results": {"notes": ["The anisotropy is not settled, since second variation comes out unstable, and self-consistent runs alone aren't made for an order of so low a symmetry. The finest k-mesh has 60 points, with a smearing of 0.05 eV. An unstable response may be the method's fault, or the calculated collinear order may be no minimum.", "The remaining notes are on the crystal's structure and ground state.", "The magnetic order is undecided, since the lowest states are too close to rank with confidence.", "The gap depends on the order: in r²SCAN+U and on the same k-points, another state, with opposed spins and no net moment, has a gap that is 0.24 eV wider."]}, "run_times": {"this_calculation": ["r²SCAN single point with force-theorem magnetic anisotropy, stopped by an error, 3 runs (21 atoms, 60 k-points, spin-polarised): 37 to 64 s each on 16 vCPUs (AMD EPYC), summing to 2.3 min.", "r²SCAN single point (21 atoms, 60 k-points, spin-polarised): 38 s on 16 vCPUs (Intel Xeon).", "pymatgen, Ewald sums of magnetic dipoles: 1 s on 4 vCPUs (Intel Xeon).", "Together these used 47 vCPU-minutes."]}}